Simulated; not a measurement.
{"formula": "Zr2RhGa8", "space_group": "P4/mmm", "property": "orbital make-up of the electronic states", "method": {"name": "r²SCAN, with Löwdin's projections of the states", "program": "our DFT code", "known_error": "In our tests on 61 crystals, our DFT code and VASP agreed within 0.05 eV on a centre and 1 point on a share nine times in ten, but another choice of orbitals often changes a share by 10 to 60% of itself, and typically moves a centre by 0.1 eV, or by 0.3 for an early metal's d and 0.7 for a metal's p."}, "notes": ["Our DFT code projects the states on free atoms' orbitals, made orthogonal by Löwdin's method, and our own script averages over energy, so counts and shares are approximate.", "A shell's centre is the mean energy of the middle 80% of its filled states, over all its element's atoms, and its marks are the means around their 10% and 90% points. Its count includes its share of the bonds, so a formally empty shell has one too.", "Energies are from the Fermi level, and states are counted down to −12 eV, or −17 for Zr 4d, Ga 4s and Ga 4p. A shell may have gaps between its marks, so its centre is a mean and needn't be a level. Weight in a distant band can pull a mark far out, and the centre too.", "Densities of states are of both spins, and are converged to about 5%, except beside narrow peaks and in dips. Those at the Fermi level are averaged over about 0.1 eV, so beside a steep edge they take in its tail.", "The rest of the states lies in shells that aren't named, such as most elements' outer s, or in no orbital, as between the atoms. Most metals' empty p shells aren't projected on, so their neighbours' counts and shares take in part of that weight."], "structure": {"cell": {"a": 4.164, "c": 10.735}, "sites": [["Zr", "2g", 0, 0, 0.3144], ["Rh", "1a", 0, 0, 0], ["Ga", "2e", 0, 0.5, 0.5], ["Ga", "2h", 0.5, 0.5, 0.3103], ["Ga", "4i", 0, 0.5, 0.1275]], "relaxed_in": "r²SCAN", "starting_structure": "a calculated one from the Alexandria database"}, "values": {"filled_shells": {"Zr 4d": {"electrons_per_atom": 3.3, "centre_eV": -2.89, "lower_mark_eV": -6.8, "upper_mark_eV": -0.6}, "Rh 4d": {"electrons_per_atom": 8.4, "centre_eV": -3.5, "lower_mark_eV": -5.7, "upper_mark_eV": -1.6}, "Ga 4s": {"electrons_per_atom": 1.0, "centre_eV": -6.97, "lower_mark_eV": -10.2, "upper_mark_eV": -2.6}, "Ga 4p": {"electrons_per_atom": 2.0, "centre_eV": -4.13, "lower_mark_eV": -8.8, "upper_mark_eV": -1.1}}, "states_at_the_fermi_level_per_eV_per_atom": 0.34, "mean_states_per_eV_per_atom_in_ranges_from_the_fermi_level": {"−1.5 to 0 eV": 0.3, "−0.3 to 0 eV": 0.38, "0 to 0.3 eV": 0.28, "0 to 1.5 eV": 0.43}, "shares_at_the_fermi_level_percent": {"Ga 4p": 43, "Zr 4d": 28, "Ga 4s": 17, "Rh 4d": 8, "the rest": 4}, "states_at_the_fermi_level_per_eV_per_atom_of_its_element": {"Zr 4d": 0.53, "Rh 4d": 0.3, "Ga 4s": 0.078, "Ga 4p": 0.2}}, "ground_state": {"method": "r²SCAN", "program": "our DFT code", "energy_above_hull_meV_per_atom": 14, "magnetic_order": "none"}, "notes_on_the_results": {"notes": ["Within 1.5 eV of the Fermi level the density of states, per eV and atom and averaged over about 0.1 eV, is highest (0.66) at the upper end of that range. Within 1.5 eV of the Fermi level it is lowest (0.25) at −0.90 eV."]}, "run_times": {"this_property": ["Our DFT code, r²SCAN single point with density of states (11 atoms, 324 k-points, 1,536-point k-mesh for the density of states): 19 s on 16 vCPUs (AMD EPYC)."]}}